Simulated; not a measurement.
{"formula": "Ba2ZnBi2", "space_group": "Ibam", "property": "point defect", "of": {"defect": "V on Zn's site"}, "method": {"name": "r²SCAN+rVV10 supercell at one k-point, searched from several starting structures in PBEsol, corrected for its size, and set against HSE06's band edges", "program": "VASP 6.6.1, with our DFT code for the band edges and the permittivity, and pydefect 0.10.1 for the correction", "known_error": "Twenty-nine levels of Ti to Cu, nearly all in tetrahedral semiconductors, were 0.2 eV from measured ones on average, but both in gaps of over 3.5 eV were 0.8 too high; formation energies were 0.5 eV off for Schottky and Frenkel pairs, nearly all in halides, and a like calculation of neutral oxygen vacancies was 0.8 eV off."}, "notes": ["Charges from +3 to −3 were calculated, in a supercell of 50 atoms whose images lie 13.4 Å apart. There, at one mean-value k-point, away from Γ, VASP relaxed 36 defect structures with PBEsol, and then, with r²SCAN+rVV10, the best at each charge that the defect held. A relaxation stops, often at its first step in the second functional, once it is predicted to gain under 4 meV more in the first or 8 meV in the second, and that gain is counted. One that runs out of steps may have up to 50 meV left. The size correction (after Kumagai and Oba) uses a static permittivity of 17 to 26 by axis.", "Where V has a partly filled d or f shell, its levels are less sure, since r²SCAN misplaces such a shell.", "Only the nearest neighbours are listed, so longer bonds may be left out.", "The remaining notes are on the crystal's structure and ground state.", "Without spin–orbit coupling, the gap in r²SCAN+rVV10 of a compound of Pb, Bi or Po can be far wider than the real one, as it is in PbTe and Bi₂Te₃.", "With spin–orbit coupling a gap in r²SCAN+rVV10 is usually too narrow, so it needn't be nearer the real one than the gap without."], "caution": "Some of these results are doubtful; see the notes after them.", "values": {"host_band_gap_eV": 0.55, "stable_charges": [1, 0], "transition_levels": [{"charges": "+1/0", "above_valence_band_eV": 0.28, "below_conduction_band_eV": 0.27}], "formation_energy_with_fermi_level_at_valence_band_top_eV": {"+3": 1.61, "+2": 0.89, "+1": 0.63, "0": 0.91, "-1": 1.61, "-2": 2.58}, "formation_energy_with_fermi_level_in_mid_gap_eV": 0.91, "growth_for_these_energies": {"favours_the_defect": "most", "chemical_potentials_from_elements_at_0_K_eV": {"V": 0.0, "Zn": -0.27}, "in_equilibrium_with": ["elemental V", "solid Ba₁₁Bi₁₀ (structure by analogy)", "solid Ba₂Bi₃ from the Materials Project"]}, "unpaired_electrons": {"+1": 2, "0": 3}, "capture_of_a_carrier": {"charge_before": 0, "captures": "hole", "zero_phonon_line_eV": 0.28, "relaxation_energy_eV": 0.16, "mean_phonon_energy_meV": 11, "huang_rhys_factor": 14.9, "classical_barrier_to_nonradiative_capture_eV": 0.02, "emission_peak_if_radiative_eV": null, "emission_width_at_300_K_eV": null}}, "structure": {"cell": {"a": 7.299, "b": 14.372, "c": 7.096}, "sites": [["Ba", "8j", 0.207, 0.3647, 0], ["Zn", "4a", 0, 0, 0.25], ["Bi", "8j", 0.2088, 0.1129, 0]], "relaxed_in": "r²SCAN+rVV10", "starting_structure": "a measured one from the Crystallography Open Database"}, "ground_state": {"method": "r²SCAN+rVV10", "program": "our DFT code", "energy_above_hull_meV_per_atom": 0, "magnetic_order": "none"}, "notes_on_the_results": {"notes": ["Aligned by the mean electrostatic potential, HSE06's valence-band top lies 0.12 eV below r²SCAN+rVV10's, and its conduction-band bottom 0.16 eV above r²SCAN+rVV10's, whose gap is 0.27 eV with the supercell's settings. Spin–orbit coupling is left out, and may narrow that gap by up to about 1 eV. Unless it is said below, a deep level stays put while those edges move, so its depth changes by that edge's shift.", "No negative state was found to be stable in the gap (though the crossing (0/−1) lies only 0.15 eV inside the conduction band).", "At a charge of +1, with two unpaired electrons and 80% of the atoms' spin on one V, it has 4 Bi at 2.81 Å and 4 Ba at 3.56 Å, where Zn had 4 Bi at 2.85 Å and 4 Ba at 3.39 Å. At a charge of 0, with three unpaired electrons and 88% of the atoms' spin on one V, it has 4 Bi at 2.85 to 2.92 Å, 1 Zn at 3.38 Å and 4 Ba at 3.46 to 3.53 Å, where Zn had 4 Bi at 2.85 Å, 4 Ba at 3.39 Å and 1 Zn at 3.55 Å.", "At a charge of 0 the defect can capture a hole from the valence-band top, which frees 0.28 eV. The atoms then move, by 3.4 amu^½ Å in mass-weighted distance, and give 0.16 eV to phonons, so the emission peaks at 0.12 eV. Of that relaxation, 0.04 eV is the correction for the cell's size, mostly for the ions' polarisation beyond it. The motion and its forces are only those within the cell. By the forces that set off that motion, the phonons' mean energy is 11 meV, and so the Huang–Rhys factor is 15. That makes the band 0.10 eV wide at half its height in the cold, and 0.21 eV at 300 K. The two states' parabolas cross 0.02 eV up, which is the classical barrier to capture without light. Any error in HSE06's gap passes into these energies. Stiff modes rule the phonons' mean energy, so the Huang–Rhys factor is a lower bound. This isn't the light of a transition within V's own d or f shells, which wasn't calculated. By these energies so much of what the capture frees goes to phonons that it would hardly give light, so its peak and width are only for information. In our tests in GaN, this method's emission peaks were 0.15 to 0.9 eV too low.", "With the Fermi level at the valence-band top, the formation energy is 5.81 eV at a charge of −3. By these runs that charge is never stable, and in a larger cell the defect may not keep it.", "The remaining notes are on the crystal's structure and ground state.", "Spin–orbit coupling takes the ground state's density of states at the Fermi level from 0.00 to 0.07 per eV per atom."]}, "run_times": {"this_property": ["Our DFT code, r²SCAN single point, 2 runs (10 atoms): 9 s (32 k-points) and 12 s (120 k-points) on 4 vCPUs (AMD EPYC).", "Our DFT code, r²SCAN single point with band energies (10 atoms, 72 k-points, bands at 80 k-points): 10 s on 16 vCPUs (AMD EPYC).", "Our DFT code, r²SCAN single point with band energies (10 atoms, 72 k-points, bands at 22 k-points): 17 s on 4 vCPUs (AMD EPYC).", "Our DFT code, HSE06 single point with band energies (10 atoms, 48 k-points, bands at 2 k-points): 96 s on 16 vCPUs (Intel Xeon).", "Our DFT code, r²SCAN single point with band energies (10 atoms, 48 k-points, bands at 4 k-points): 13 s on 4 vCPUs (Intel Xeon Platinum 8488C).", "Our DFT code, r²SCAN DFPT Γ-point phonons, permittivity and Born charges with their ground state (10 atoms, 120 k-points, 7×7×7 k-mesh for the density and further k-points of its own for the field's response): 11 s on one H100 GPU.", "pydefect, finite-size charge corrections, 41 runs: 2 to 5 s each on 4 vCPUs, summing to 1.7 min.", "Its runs, timed or not, include those on the perfect crystal, and any on an element, but not those behind its hull of competing phases."]}}